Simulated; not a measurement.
{"formula": "Ce2W3O12", "space_group": "C2/c", "property": "electric field gradients and quadrupole couplings", "method": {"name": "r²SCAN+U (U = 1 eV on Ce and 3 eV on W)", "program": "dft", "known_error": "In our tests on 74 crystals, none a known magnet or with a U, 83 quadrupole couplings lay typically 10% from the measured ones, but small ones can be far off, and in four salts with nearly degenerate d orbitals Fe's Mössbauer splittings were mostly 1.6 to 3 times too large."}, "notes": ["The gradients are for atoms at rest. Vzz is the tensor's principal value of largest size. A coupling is the size of eQVzz/h, for the isotope's tabulated quadrupole moment Q (Stone, IAEA, INDC(NDS)-0833, 2021). A site's number counts its element's sites in the structure's order.", "Spin–orbit coupling is left out, which can move the gradients at and beside Ce and W. In our tests it moved some heavy elements' by next to nothing, and Bi's in Bi₂Se₃ by over half.", "We haven't compared a gradient at W1 and W2 with measurement, so the known error doesn't cover it.", "The gradients are those of the magnetic state, whose order, uneven filling of the orbitals or slight distortion can give a site a gradient or an asymmetry that the structure's symmetry forbids. Where it makes a site's atoms differ, the largest is given. An NQR line leaves out the hyperfine field of that order, which would split it.", "The remaining notes are on the crystal's structure and ground state.", "In our tests on UO₂, CeO₂ and CeF₃, the gap in r²SCAN+U was about 1 to 3 eV too narrow (against the measured gaps in Chen and Kaltsoyannis, J. Phys. Chem. C 126, 11426, 2022; Lukens et al., Chemical Science, 2023; and Itoh et al., Journal of Luminescence, 2009).", "r²SCAN+U can choose the wrong magnetic order, or give one to a crystal that really has none."], "caution": "Some of these results are doubtful; see the notes after them.", "structure": {"cell": {"a": 7.872, "b": 11.754, "c": 11.659, "beta": 109.66}, "sites": [["Ce", "8f", 0.1802, 0.1267, 0.0955], ["W", "4e", 0, 0.8827, 0.25], ["W", "8f", 0.1543, 0.3543, 0.5472], ["O", "8f", 0.0127, 0.0404, 0.8871], ["O", "8f", 0.0689, 0.3003, 0.9603], ["O", "8f", 0.1164, 0.2127, 0.4268], ["O", "8f", 0.1364, 0.4627, 0.4412], ["O", "8f", 0.192, 0.2044, 0.7805], ["O", "8f", 0.2229, 0.423, 0.6924]], "relaxed_in": "r²SCAN+U (U = 1 eV on Ce and 3 eV on W)", "starting_structure": "a measured one from the Crystallography Open Database"}, "values": {"sites": {"Ce": {"Vzz_1e21_V_per_m2": null}, "W1": {"Vzz_1e21_V_per_m2": -21.5, "asymmetry": 0.59}, "W2": {"Vzz_1e21_V_per_m2": 28.3, "asymmetry": 0.66}, "O1": {"Vzz_1e21_V_per_m2": -2.71, "asymmetry": 0.93, "Vzz_axis": "at 82° to its shortest bond (to W)", "isotope": "17O", "quadrupole_coupling_size_MHz": 1.68, "highest_NQR_line_MHz": 0.449}, "O2": {"Vzz_1e21_V_per_m2": 3.44, "asymmetry": 0.19, "Vzz_axis": "towards a neighbouring W", "isotope": "17O", "quadrupole_coupling_size_MHz": 2.13, "highest_NQR_line_MHz": 0.634}, "O3": {"Vzz_1e21_V_per_m2": 3.14, "asymmetry": 0.45, "Vzz_axis": "at 17° to its shortest bond (to W)", "isotope": "17O", "quadrupole_coupling_size_MHz": 1.94, "highest_NQR_line_MHz": 0.562}, "O4": {"Vzz_1e21_V_per_m2": 2.33, "asymmetry": 0.34, "Vzz_axis": "at 17° to its shortest bond (to W)", "isotope": "17O", "quadrupole_coupling_size_MHz": 1.44, "highest_NQR_line_MHz": 0.424}, "O5": {"Vzz_1e21_V_per_m2": 2.03, "asymmetry": 0.35, "Vzz_axis": "towards a neighbouring W", "isotope": "17O", "quadrupole_coupling_size_MHz": 1.26, "highest_NQR_line_MHz": 0.368}, "O6": {"Vzz_1e21_V_per_m2": -1.24, "asymmetry": 0.82, "Vzz_axis": "at 80° to its shortest bond (to W)", "isotope": "17O", "quadrupole_coupling_size_MHz": 0.765, "highest_NQR_line_MHz": 0.209}}}, "ground_state": {"method": "r²SCAN+U", "program": "dft", "energy_above_hull_meV_per_atom": 0, "magnetic_order": "ferromagnetic", "kind_of_order_is_decided_in_this_method": false}, "notes_on_the_results": {"notes": ["In 10²¹ V/m², Vzz comes out as −4.95 (asymmetry 0.24) at Ce. That isn't given as a value, since the f shell may be partly filled, and this calculation can't be relied on for which of its orbitals are filled.", "By Löwdin's projections, O1's p orbital along the axis of Vzz holds 1.70 electrons, and the two across it 1.61 each on average; O2's p orbital along the axis of Vzz holds 1.56 electrons, and the two across it 1.68 each on average; O3's p orbital along the axis of Vzz holds 1.59 electrons, and the two across it 1.69 each on average. These counts move charge from anions to cations, so they compare only between sites with like neighbours, and to about 0.03 electron. In our tests an imbalance of under 0.2 electron followed the gradient poorly.", "Where the asymmetry is near 1, Vzz's sign and axis say little.", "The remaining notes are on the crystal's structure and ground state.", "The magnetic order is undecided, since the lowest states are too close to rank with confidence.", "The electrons with a U may settle in several states, and this is the lowest that a search found in this cell."]}, "run_times": {"this_property": ["r²SCAN+U single point with electric field gradients (34 atoms, 96 k-points, spin-polarised): 2.0 min on 16 vCPUs (AMD EPYC).", "r²SCAN+U single point (34 atoms, 96 k-points, spin-polarised): 1.8 min on 16 vCPUs (AMD EPYC).", "Together these used 60 vCPU-minutes."]}}